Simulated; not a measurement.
{"formula": "CuCrTiS4", "space_group": "Imma", "property": "orbital make-up of the electronic states", "method": {"name": "r²SCAN, with Löwdin's projections of the states", "program": "our DFT code", "known_error": "In our tests on 61 crystals, our DFT code and VASP agreed within 0.05 eV on a centre and 1 point on a share nine times in ten, but another choice of orbitals often changes a share by 10 to 60% of itself, and typically moves a centre by 0.1 eV, or by 0.3 for an early metal's d and 0.7 for a metal's p."}, "notes": ["Our DFT code projects the states on free atoms' orbitals, made orthogonal by Löwdin's method, and our own script averages over energy, so counts and shares are approximate.", "A shell's centre is the mean energy of the middle 80% of its filled states, over all its element's atoms, and its marks are the means around their 10% and 90% points. Its count includes its share of the bonds, so a formally empty shell has one too.", "Energies are from the Fermi level, and states are counted down to −12 eV, or −17 for Cr 3d, Ti 3d and S 3p. A shell may have gaps between its marks, so its centre is a mean and needn't be a level. Weight in a distant band can pull a mark far out, and the centre too.", "Densities of states are of both spins, and are converged to about 5%, except beside narrow peaks and in dips. Those at the Fermi level are averaged over about 0.1 eV, so beside a steep edge they take in its tail.", "The rest of the states lies in shells that aren't named, such as most elements' outer s, or in no orbital, as between the atoms. Most metals' empty p shells aren't projected on, so their neighbours' counts and shares take in part of that weight.", "The remaining notes are on the crystal's structure and ground state.", "r²SCAN can give a metal moments that are too large, or that the real one lacks, and can choose the wrong order."], "caution": "The crystal's structure or ground state is in some doubt; see the notes after the results.", "values": {"filled_shells": {"Cu 3d": {"electrons_per_atom": 9.6, "centre_eV": -2.29, "lower_mark_eV": -4.2, "upper_mark_eV": -1.1}, "Cr 3d": {"electrons_per_atom": 4.7, "centre_eV": -2.64, "lower_mark_eV": -5.8, "upper_mark_eV": -1.1}, "Ti 3d": {"electrons_per_atom": 2.6, "centre_eV": -3.49, "lower_mark_eV": null, "upper_mark_eV": -1.1}, "S 3p": {"electrons_per_atom": 4.7, "centre_eV": -3.75, "lower_mark_eV": -5.6, "upper_mark_eV": -1.4}}, "states_at_the_fermi_level_per_eV_per_atom": 0.029, "mean_states_per_eV_per_atom_in_ranges_from_the_fermi_level": {"−1.5 to 0 eV": 0.6, "−0.3 to 0 eV": 0.068, "0 to 0.3 eV": 0.079, "0 to 1.5 eV": 0.57}, "shares_at_the_fermi_level_percent": {"Ti 3d": 39, "S 3p": 38, "Cu 3d": 15, "Cr 3d": 3, "the rest": 5}, "states_at_the_fermi_level_per_eV_per_atom_of_its_element": {"Cu 3d": 0.03, "Cr 3d": 0.006, "Ti 3d": 0.078, "S 3p": 0.019}}, "structure": {"cell": {"a": 6.971, "b": 7.095, "c": 9.914}, "sites": [["Cu", "4e", 0, 0.25, 0.6249], ["Cr", "4a", 0, 0, 0], ["Ti", "4c", 0.25, 0.25, 0.25], ["S", "8h", 0, 0.0101, 0.2441], ["S", "8i", 0.2347, 0.25, 0.0054]], "relaxed_in": "r²SCAN", "starting_structure": "a calculated one from the Materials Project"}, "ground_state": {"method": "r²SCAN", "program": "our DFT code", "energy_above_hull_meV_per_atom": 0, "magnetic_order": "antiferromagnetic"}, "notes_on_the_results": {"notes": ["Part of Ti 3d lies far down, among the s bands, which pull its lower mark down to −8.4 eV, so that isn't given as a value.", "Within 1.5 eV of the Fermi level the density of states, per eV and atom and averaged over about 0.1 eV, is highest (1.26) at −1.45 eV. It stays above half of that from −2.88 to −0.78 eV, which reaches beyond those 1.5 eV. Within 1.5 eV of the Fermi level it is lowest (0.026) at −0.05 eV.", "The remaining notes are on the crystal's structure and ground state.", "The ground state's bands, in r²SCAN, touch or overlap only slightly, and that functional can close a real gap."]}, "run_times": {"this_property": ["Our DFT code, r²SCAN single point with density of states (28 atoms, 100 k-points, 700-point k-mesh for the density of states, spin-polarised): 3.5 min on 16 vCPUs (AMD EPYC)."]}}